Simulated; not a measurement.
{"formula": "PdCd2Ga", "space_group": "P6_3/mmc", "property": "optical response and colour of a metal", "method": {"name": "r²SCAN", "program": "dft", "known_error": "In our tests on 21 metals, its reflectance near 633 nm missed the measured one by 4 percentage points in the median, but by 19 to 28 in copper, TiN and AuAl₂, and in an earlier test by 38 in VN."}, "notes": ["The spectrum is that of independent particles, without local fields or spin–orbit coupling. The free electrons' damping isn't calculated, but taken as 0.1 eV. The transitions between bands are smeared by 0.1 eV, and their lifetimes, which would smooth peaks and dips, are left out.", "A reflectance is a flat surface's at normal incidence, and the colour is that of its mirror reflection in daylight. They and ε are means over polarisations. The film is free-standing and has that mean ε, and the sunlight is AM1.5G. The sphere is far smaller than the wavelength, and a value for a range is a mean over photon energy.", "The lowest plasmon is taken as the first energy at which ε₁ rises through zero with an ε₂ under 2, or under 5 if that zero is sharp. The strongest peak of energy loss can lie far higher. Over 8 eV ε₁ often grazes zero, so the plasmon can be many eV wide, and another zero could have counted. Its energy hasn't been tested against measurement."], "values": {"unscreened_plasma_energy_of_free_electrons_eV": 6.39, "least_unscreened_plasma_energy_over_polarisations_eV": 3.93, "polarisation_of_plasmon_and_onset": "across c", "lowest_plasmon_eV": 11.56, "interband_onset_eV": null, "reflectance_percent": {"450 nm": 64, "550 nm": 66, "633 nm": 64, "650 nm": 64}, "permittivity_at_633_nm": {"ε1": -4.3, "ε2": 30}, "interband_ε2": {"0.5 eV": 13, "0.75 eV": 6.4, "1 eV": 9.1, "1.25 eV": 22, "1.5 eV": 23, "2 eV": 29, "3 eV": 12, "5 eV": 5.1}, "plasmonic_quality_−ε1/ε2_at_633_nm": 0.14, "colour_CIELAB": {"L*": 85, "a*": -1, "b*": 1, "C*": 2}, "sunlight_absorbed_by_an_opaque_piece_percent": 34, "daylight_through_a_10_nm_film_percent": 17, "width_of_hyperbolic_range_eV": 0.1, "absorption_of_a_small_sphere_in_water_um2_per_um3": {"400 to 700 nm": 13, "700 to 1350 nm": 4.1}, "mean_interband_ε2_from_800_to_2500_nm": 14}, "structure": {"cell": {"a": 4.401, "c": 8.81}, "sites": [["Pd", "2c", "1/3", "2/3", 0.25], ["Cd", "4f", "1/3", "2/3", 0.5777], ["Ga", "2b", 0, 0, 0.25]], "relaxed_in": "r²SCAN", "starting_structure": "a calculated one from the Alexandria database"}, "ground_state": {"method": "r²SCAN", "program": "dft", "energy_above_hull_meV_per_atom": 2, "magnetic_order": "none"}, "notes_on_the_results": {"notes": ["The free electrons' plasma energy is 6.39 eV (7.3 across c and 3.9 along c). The plasmon is given for light polarised across c, where the crystal conducts best. With the transitions between bands, the lowest plasmon lies at 11.56 eV, where that polarisation's ε₁ rises through zero and ε₂, with the free electrons' part, is 1.2.", "Up to 8 eV, the mean ε₂ of the transitions between bands has a local peak of 30 at 1.9 eV. For light polarised across c, the ε₂ of the transitions between bands is already over 1 at 0.3 eV, the lowest energy that is looked at, so no onset is given. A clear window, in which it stays under 1 just above the plasmon, is looked for only where the plasmon lies under 5 eV.", "At 633 nm, by axis, ε is −9.0 + 23i across c and 5.2 + 45i along c.", "The absorption of a small sphere of it in water has no strong, clear peak between 0.5 and 5 eV, but rises to 99 μm² per μm³ by 5 eV. The sphere's plasmon needs ε₁ near −3.5 and a small ε₂.", "From 0.96 eV to 1.06 eV the crystal is hyperbolic: ε₁ is negative for one polarisation and positive for another, and in both larger in size than ε₂. The loss matters least at 1.02 eV, where ε is −23 + 16i across c and 13 + 9.6i along c. Its lower end is set by the positive ε₁, and just beyond it ε is 9.2 + 9.5i along c. Its upper end is set by the negative ε₁, and just beyond it ε is −18 + 19i across c."]}, "run_times": {"this_property": ["r²SCAN single point with independent-particle optics (8 atoms, 500 k-points, 127 bands, k·p interpolation between the k-points): 80 s on 4 vCPUs (Intel Xeon)."]}}